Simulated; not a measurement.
{"formula": "SiC", "space_group": "R3m", "property": "piezoelectric response", "method": {"name": "r²SCAN, from the Berry phases and stresses of strained cells, the Born charges and the vibrations at Γ, at 0 K", "program": "dft", "known_error": "In our tests of r²SCAN on three crystals like wurtzite, d₃₃ was 2 to 20% from the measured one, and a soft crystal's coefficients, or those whose electrons' and atoms' parts largely cancel, can be much further off."}, "notes": ["The coefficients are the independent ones of one domain, in Voigt's notation, with x along a and y in the plane of a and b. e is for a held strain, and d for a free crystal. Both change sign in the inverted crystal.", "The remaining notes are on the crystal's structure and ground state.", "The gap in r²SCAN is typically 20 to 30% too narrow, by our tests."], "caution": "Some of these results are doubtful; see the notes after them.", "structure": {"cell": {"a": 3.079, "c": 60.41}, "sites": [["Si", "3a", 0, 0, 0], ["Si", "3a", 0, 0, 0.0834], ["Si", "3a", 0, 0, 0.2083], ["Si", "3a", 0, 0, 0.2917], ["Si", "3a", 0, 0, 0.4584], ["Si", "3a", 0, 0, 0.5833], ["Si", "3a", 0, 0, 0.7084], ["Si", "3a", 0, 0, 0.8333], ["C", "3a", 0, 0, 0.0312], ["C", "3a", 0, 0, 0.1146], ["C", "3a", 0, 0, 0.2395], ["C", "3a", 0, 0, 0.3229], ["C", "3a", 0, 0, 0.4896], ["C", "3a", 0, 0, 0.6147], ["C", "3a", 0, 0, 0.7397], ["C", "3a", 0, 0, 0.8646]], "relaxed_in": "r²SCAN", "starting_structure": "a measured one from the Crystallography Open Database"}, "values": {"largest_longitudinal_e_C_per_m2": 0.04, "largest_longitudinal_d_pC_per_N": 0.1, "largest_shear_d_pC_per_N": 0.2, "size_of_hydrostatic_d_pC_per_N": 0.0, "largest_longitudinal_g_mV_m_per_N": 1.1, "largest_thickness_coupling_k2_percent": 0.0, "largest_shear_thickness_coupling_k2_percent": 0.0, "largest_clamped_film_e31f_C_per_m2": 0.03, "largest_harvesting_figure_GPa": 0.01, "e_C_per_m2": {"e15": 0.03, "e22": 0.02, "e31": 0.01, "e33": 0.0}, "d_pC_per_N": {"d15": 0.2, "d22": 0.0, "d31": 0.0, "d33": 0.0}, "elastic_constants_GPa": {"C11": 523, "C12": 110, "C13": 52.2, "C33": 576, "C44": 176, "C14": -14.1}}, "ground_state": {"method": "r²SCAN", "program": "dft", "energy_above_hull_meV_per_atom": 0, "magnetic_order": "none"}, "notes_on_the_results": {"notes": ["The longitudinal e is largest in size along (x, y, z) = (0.00, 0.86, 0.51), at +0.04 C/m². Of that, +0.58 comes from the electrons with the atoms held, and −0.54 from the atoms' shifts, to which the vibration at 800 cm⁻¹ (70% C and 30% Si, by kinetic energy) gives −0.51.", "A plate's most nearly longitudinal thickness vibration has a coupling k² of under 0.1%, however the plate is cut. A shear thickness vibration's k² is under 0.1% in any cut.", "In a film that its substrate holds in the plane, the transverse coefficient e₃₁,f, which is the charge on its faces for a stretch in the plane, is up to 0.03 C/m² in size, with the film's normal along (x, y, z) = (0.00, −0.84, 0.55). The harvesting figure e₃₁,f²/ε is under 0.1 GPa.", "In size, the largest longitudinal d is 0.1 pC/N, along (x, y, z) = (0.00, 0.85, 0.52). The largest voltage coefficient g of a plate with electrodes on its faces, which is d over the free crystal's permittivity, both along its normal, is 1.1 mV m/N, along (x, y, z) = (0.00, 0.86, 0.51). The largest shear coefficient of any cut is 0.2 pC/N in size, with the field along a, and the shear in a plane that contains the field. The hydrostatic coefficient, which is the polarisation that an equal pressure on all sides gives, is 0.0 pC/N in size. For a field along the polar axis, in whichever sense gives the larger result, the least of the three principal strain coefficients is 0.0 pC/N. That is no further from zero than its error of 0.8 pC/N, so its sign isn't settled.", "No total e here reaches 0.1 C/m², and two programs' values can differ by 0.02 C/m², so e and the figures that follow from it are rough."]}, "run_times": {"this_property": ["r²SCAN DFPT Γ-point phonons, permittivity and Born charges with their ground state (16 atoms, 64 k-points, further k-points of its own for the field's response): 25 s on 16 vCPUs (AMD EPYC).", "r²SCAN single point with Berry-phase polarisation (16 atoms, 8×8×8 k-mesh): 18 s on 4 vCPUs (AMD EPYC).", "r²SCAN single point with Berry-phase polarisation, 4 runs (16 atoms, 8×8×8 k-mesh): 11 to 12 s each on 16 vCPUs (AMD EPYC), summing to 47 s.", "Together these used 20 vCPU-minutes."]}}